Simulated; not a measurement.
{"material": "Cu(111) on GaN(11−20) (wurtzite structure)", "family": "metal films on covalent crystals", "design": {"metal": "Cu(111)", "substrate": "GaN(11-20)"}, "interface": "Cu(111) on GaN(11−20) (wurtzite structure)", "metal_structure": "fcc", "model": "A clean film on a clean face, at 0 K. It is strained to a common cell with at least six of its atoms to a layer, and never to a smaller one or a multiple of that, even where the two lattices match, so it usually meets the face at many different sites. The work of adhesion is the work to part them, or twice the metal's surface energy if that is less. The contact angle follows from it by the Young–Dupré equation.", "method": "r²SCAN+rVV10 with PAW at 450 eV, in the DFT code. The learned potential PET-MAD searched for the face's reconstruction and the film's placing, and DFT relaxed the lowest that it found, with the ceramic's lower half held and the film's outer layers rigid. There is no dipole correction. Each material's crystal and surface energy, and an insulator's band edges, were calculated once beforehand, and aren't among this design's timed runs.", "check_against_measurements": {"summary": "This method failed its check. The work of adhesion was compared with published wetting, mostly read at second hand. Nearly all is of liquid drops, whose works were divided by 0.78, the median ratio of the liquids' measured tensions to the calculated surface energies. On 27 pairs, changes were 0.65 J/m² off, where 0.45 was allowed and predicting none gives 0.61, and the values were 0.7 J/m² too high on average, perhaps because the measured faces were oxidised. Changes of metal on one crystal were 0.44 off, against 0.70, and changes of crystal 0.92, against 0.36. The angle was not scored, and the height and the barrier are unchecked. Only six of the listed crystals were compared, and no film of Sb, Bi or a compound.", "properties": {}}, "work_of_adhesion_J_per_m2": 1.82, "work_to_part_J_per_m2": 1.82, "work_to_part_before_sides_relax_J_per_m2": 2.43, "work_to_part_by_PET_MAD_J_per_m2": 1.42, "given_back_as_sides_relax_J_per_m2": {"film": 0.21, "ceramic": 0.4}, "contact_angle_degrees": 91, "metal_surface_energy_J_per_m2": 1.85, "ceramic_surface_energy_mean_of_both_faces_J_per_m2": 2.18, "first_layer_above_highest_ceramic_atom_angstrom": 1.98, "first_layer_to_nearest_ceramic_atom": {"Cu–Ga": {"least_angstrom": 2.33, "mean_angstrom": 2.56, "film_atoms": 15, "film_atoms_near_the_least": 13, "near_means_within_angstrom": 0.35}, "Cu–N": {"least_angstrom": 2.02, "mean_angstrom": 2.54, "film_atoms": 15, "film_atoms_near_the_least": 6, "near_means_within_angstrom": 0.35}}, "in_the_top_angstrom_of_a_cell_of_the_bare_face": "2 N and 2 Ga", "area_angstrom2": 85.4, "film_principal_strains": [0.0558, -0.0182], "angle_as_laid_between_film_shortest_in_plane_bond_and_face_shortest_repeat_degrees": 16.9, "k_mesh": [4, 2, 1], "electron_barrier_with_HSE06_edges_eV": 1.37, "ceramic_HSE06_gap_on_its_mesh_eV": 3.25, "barrier_range_over_the_middle_atoms_eV": 0.13, "barrier_definition": "The bulk's HSE06 conduction edge, lined up on the electrostatic potential at the slab's middle atoms, less the slab's r²SCAN+rVV10 Fermi level. The range is the span of those atoms' line-ups. That span is between single sites of a thin, relaxed slab, and isn't the mean's error. In 173 test designs the innermost atoms alone moved the mean by at most about 0.25 eV.", "bulk_HSE06_and_r2SCAN_edges_seconds_on_16_CPUs": 12, "structure_relaxed_by_PET_MAD": {"cell_angstrom": [[-5.501, 5.173, 0.0], [-5.501, -10.345, 0.0], [0.0, 0.0, 27.112]], "elements": ["Ga", "Ga", "Ga", "Ga", "Ga", "Ga", "N", "N", "N", "N", "N", "N", "Ga", "Ga", "Ga", "N", "N", "N", "Ga", "Ga", "Ga", "N", "N", "N", "Ga", "Ga", "Ga", "Ga", "Ga", "Ga", "N", "N", "N", "N", "N", "N", "Ga", "Ga", "Ga", "Ga", "Ga", "Ga", "N", "N", "N", "N", "N", "N", "Ga", "Ga", "Ga", "Ga", "Ga", "Ga", "N", "N", "N", "N", "N", "N", "Ga", "Ga", "Ga", "N", "N", "N", "Ga", "Ga", "Ga", "N", "N", "N", "Cu", "Cu", "Cu", "Cu", "Cu", "Cu", "Cu", "Cu", "Cu", "Cu", "Cu", "Cu", "Cu", "Cu", "Cu", "Cu", "Cu", "Cu", "Cu", "Cu", "Cu", "Cu", "Cu", "Cu", "Cu", "Cu", "Cu", "Cu", "Cu", "Cu", "Cu", "Cu", "Cu", "Cu", "Cu", "Cu", "Cu", "Cu", "Cu", "Cu", "Cu", "Cu", "Cu", "Cu", "Cu", "Cu", "Cu", "Cu", "Cu", "Cu", "Cu", "Cu", "Cu", "Cu", "Cu", "Cu", "Cu", "Cu", "Cu", "Cu"], "positions_angstrom": [[-3.49, -5.296, 5.707], [-8.991, -5.296, 5.707], [-3.49, -0.123, 5.707], [-7.513, -2.71, 5.707], [-7.513, -7.882, 5.707], [-2.012, -2.71, 5.707], [-9.181, -1.934, 5.5], [-3.68, 3.239, 5.5], [-3.68, -1.934, 5.5], [-7.324, -4.52, 5.5], [-1.822, 0.653, 5.5], [-7.324, 0.653, 5.5], [-4.595, -7.758, 7.051], [-4.595, 2.587, 7.051], [-4.595, -2.586, 7.051], [-10.091, -4.531, 7.08], [-4.59, 0.642, 7.08], [-4.59, -4.531, 7.08], [-6.408, 0.001, 7.051], [-6.408, -5.172, 7.051], [-0.906, 0.001, 7.051], [-6.413, -1.944, 7.08], [-6.413, -7.117, 7.08], [-6.413, 3.228, 7.08], [-3.668, -5.181, 8.689], [-9.169, -5.181, 8.689], [-3.668, -0.008, 8.689], [-7.335, -2.595, 8.689], [-7.335, -7.767, 8.689], [-1.834, -2.595, 8.689], [-9.169, -1.957, 8.689], [-3.668, 3.215, 8.689], [-3.668, -1.957, 8.689], [-7.335, -4.544, 8.689], [-1.834, 0.629, 8.689], [-7.335, 0.629, 8.689], [-6.415, -0.007, 10.26], [-6.421, -5.185, 10.266], [-0.914, -0.01, 10.267], [-4.589, -7.772, 10.259], [-4.585, 2.578, 10.266], [-4.583, -2.596, 10.269], [-6.416, -1.957, 10.276], [-6.422, -7.133, 10.29], [-6.423, 3.211, 10.289], [-10.081, -4.547, 10.291], [-4.582, 0.627, 10.277], [-4.587, -4.546, 10.286], [-3.668, -5.186, 11.879], [-9.178, -5.171, 11.911], [-3.663, -0.013, 11.876], [-7.33, -2.594, 11.87], [-7.335, -7.756, 11.904], [-1.835, -2.603, 11.897], [-9.153, -1.955, 11.854], [-3.648, 3.239, 11.864], [-3.66, -1.96, 11.878], [-7.349, -4.533, 11.871], [-1.85, 0.647, 11.859], [-7.352, 0.627, 11.864], [-4.6, -7.776, 13.373], [-4.606, 2.583, 13.372], [-4.57, -2.621, 13.435], [-10.112, -4.524, 13.484], [-4.616, 0.67, 13.389], [-4.56, -4.566, 13.494], [-6.38, -0.044, 13.366], [-6.403, -5.17, 13.397], [-0.948, -0.013, 13.406], [-6.402, -1.961, 13.442], [-6.398, -7.114, 13.475], [-6.413, 3.246, 13.444], [-3.107, -3.124, 15.525], [-4.9, -1.426, 15.599], [-5.679, -3.928, 15.548], [-6.446, -6.432, 15.492], [-7.111, -8.757, 15.369], [-2.371, -0.746, 15.464], [-6.827, 0.333, 15.694], [-7.42, -2.104, 15.232], [-8.13, -4.562, 15.425], [-8.946, -7.003, 15.538], [-4.152, 0.942, 15.35], [-3.765, -5.532, 15.191], [-4.371, -7.902, 15.726], [-10.567, -5.126, 15.466], [-6.092, 2.742, 15.436], [-1.918, -2.213, 17.532], [-3.755, -0.465, 17.532], [-4.545, -2.902, 17.549], [-5.228, -5.373, 17.486], [-5.996, -7.759, 17.547], [-6.672, -10.148, 17.448], [-5.544, 1.277, 17.506], [-6.346, -1.161, 17.562], [-7.083, -3.57, 17.49], [-7.788, -5.999, 17.525], [-8.529, -8.44, 17.485], [-2.744, -4.583, 17.565], [-8.787, -1.776, 17.512], [-9.601, -4.285, 17.578], [-10.381, -6.678, 17.501], [-0.808, -1.258, 19.556], [-2.642, 0.466, 19.556], [-3.375, -1.948, 19.556], [-4.109, -4.362, 19.556], [-4.842, -6.775, 19.556], [-5.576, -9.189, 19.556], [-4.476, 2.191, 19.556], [-5.209, -0.223, 19.556], [-5.943, -2.637, 19.556], [-6.676, -5.051, 19.556], [-7.41, -7.465, 19.556], [-7.043, 1.501, 19.556], [-7.776, -0.913, 19.556], [-8.51, -3.327, 19.556], [-9.244, -5.741, 19.556], [-3.008, -3.327, 21.612], [-4.842, -1.603, 21.612], [-5.576, -4.017, 21.612], [-6.309, -6.431, 21.612], [-7.043, -8.844, 21.612], [-2.275, -0.913, 21.612], [-6.676, 0.122, 21.612], [-7.41, -2.292, 21.612], [-8.143, -4.706, 21.612], [-8.877, -7.12, 21.612], [-4.109, 0.811, 21.612], [-3.742, -5.741, 21.612], [-4.476, -8.155, 21.612], [-10.71, -5.396, 21.612], [-5.943, 2.536, 21.612]]}, "structure_relaxed_by_DFT": {"cell_angstrom": [[-5.501, 5.173, 0.0], [-5.501, -10.345, 0.0], [0.0, 0.0, 27.112]], "elements": ["Ga", "Ga", "Ga", "Ga", "Ga", "Ga", "N", "N", "N", "N", "N", "N", "Ga", "Ga", "Ga", "N", "N", "N", "Ga", "Ga", "Ga", "N", "N", "N", "Ga", "Ga", "Ga", "Ga", "Ga", "Ga", "N", "N", "N", "N", "N", "N", "Ga", "Ga", "Ga", "Ga", "Ga", "Ga", "N", "N", "N", "N", "N", "N", "Ga", "Ga", "Ga", "Ga", "Ga", "Ga", "N", "N", "N", "N", "N", "N", "Ga", "Ga", "Ga", "N", "N", "N", "Ga", "Ga", "Ga", "N", "N", "N", "Cu", "Cu", "Cu", "Cu", "Cu", "Cu", "Cu", "Cu", "Cu", "Cu", "Cu", "Cu", "Cu", "Cu", "Cu", "Cu", "Cu", "Cu", "Cu", "Cu", "Cu", "Cu", "Cu", "Cu", "Cu", "Cu", "Cu", "Cu", "Cu", "Cu", "Cu", "Cu", "Cu", "Cu", "Cu", "Cu", "Cu", "Cu", "Cu", "Cu", "Cu", "Cu", "Cu", "Cu", "Cu", "Cu", "Cu", "Cu", "Cu", "Cu", "Cu", "Cu", "Cu", "Cu", "Cu", "Cu", "Cu", "Cu", "Cu", "Cu"], "positions_angstrom": [[-3.49, -5.296, 5.707], [-8.991, -5.296, 5.707], [-3.49, -0.123, 5.707], [-7.513, -2.71, 5.707], [-7.513, -7.882, 5.707], [-2.012, -2.71, 5.707], [-9.181, -1.934, 5.5], [-3.68, 3.239, 5.5], [-3.68, -1.934, 5.5], [-7.324, -4.52, 5.5], [-1.822, 0.653, 5.5], [-7.324, 0.653, 5.5], [-4.595, -7.758, 7.051], [-4.595, 2.587, 7.051], [-4.595, -2.586, 7.051], [-10.091, -4.531, 7.08], [-4.59, 0.642, 7.08], [-4.59, -4.531, 7.08], [-6.408, 0.001, 7.051], [-6.408, -5.172, 7.051], [-0.906, 0.001, 7.051], [-6.413, -1.944, 7.08], [-6.413, -7.117, 7.08], [-6.413, 3.228, 7.08], [-3.668, -5.181, 8.689], [-9.169, -5.181, 8.689], [-3.668, -0.008, 8.689], [-7.335, -2.595, 8.689], [-7.335, -7.767, 8.689], [-1.834, -2.595, 8.689], [-9.169, -1.957, 8.689], [-3.668, 3.215, 8.689], [-3.668, -1.957, 8.689], [-7.335, -4.544, 8.689], [-1.834, 0.629, 8.689], [-7.335, 0.629, 8.689], [-6.42, -0.009, 10.266], [-6.425, -5.187, 10.268], [-0.919, -0.013, 10.273], [-4.591, -7.774, 10.263], [-4.587, 2.577, 10.271], [-4.584, -2.597, 10.273], [-6.414, -1.956, 10.259], [-6.421, -7.131, 10.275], [-6.42, 3.212, 10.274], [-10.091, -4.546, 10.272], [-4.59, 0.629, 10.261], [-4.595, -4.545, 10.268], [-3.681, -5.188, 11.87], [-9.194, -5.169, 11.9], [-3.673, -0.016, 11.867], [-7.335, -2.595, 11.857], [-7.332, -7.756, 11.897], [-1.836, -2.606, 11.89], [-9.155, -1.954, 11.834], [-3.644, 3.244, 11.846], [-3.658, -1.958, 11.858], [-7.364, -4.531, 11.845], [-1.864, 0.65, 11.837], [-7.368, 0.63, 11.843], [-4.58, -7.758, 13.394], [-4.588, 2.597, 13.377], [-4.549, -2.613, 13.447], [-10.143, -4.518, 13.432], [-4.642, 0.681, 13.342], [-4.594, -4.565, 13.447], [-6.405, -0.039, 13.369], [-6.438, -5.158, 13.397], [-0.984, 0.004, 13.418], [-6.39, -1.955, 13.385], [-6.395, -7.106, 13.441], [-6.396, 3.256, 13.395], [-3.106, -3.103, 15.504], [-4.89, -1.406, 15.572], [-5.658, -3.917, 15.514], [-6.439, -6.456, 15.445], [-7.114, -8.763, 15.355], [-2.384, -0.732, 15.431], [-6.822, 0.361, 15.663], [-7.395, -2.09, 15.159], [-8.097, -4.548, 15.409], [-8.936, -6.992, 15.487], [-4.161, 0.95, 15.29], [-3.751, -5.516, 15.121], [-4.331, -7.871, 15.71], [-10.522, -5.092, 15.402], [-6.106, 2.768, 15.374], [-1.907, -2.211, 17.488], [-3.748, -0.46, 17.492], [-4.543, -2.904, 17.505], [-5.212, -5.38, 17.424], [-5.989, -7.771, 17.493], [-6.662, -10.156, 17.404], [-5.537, 1.279, 17.455], [-6.338, -1.155, 17.507], [-7.063, -3.567, 17.455], [-7.78, -6.004, 17.47], [-8.521, -8.436, 17.439], [-2.749, -4.584, 17.51], [-8.767, -1.778, 17.489], [-9.589, -4.287, 17.524], [-10.372, -6.678, 17.441], [-0.8, -1.257, 19.496], [-2.634, 0.467, 19.496], [-3.367, -1.947, 19.496], [-4.1, -4.361, 19.496], [-4.834, -6.775, 19.496], [-5.568, -9.189, 19.496], [-4.467, 2.191, 19.496], [-5.201, -0.223, 19.496], [-5.934, -2.637, 19.496], [-6.668, -5.051, 19.496], [-7.401, -7.464, 19.496], [-7.035, 1.502, 19.496], [-7.768, -0.912, 19.496], [-8.502, -3.326, 19.496], [-9.235, -5.74, 19.496], [-3.0, -3.326, 21.552], [-4.834, -1.602, 21.552], [-5.568, -4.016, 21.552], [-6.301, -6.43, 21.552], [-7.035, -8.844, 21.552], [-2.267, -0.912, 21.552], [-6.668, 0.122, 21.552], [-7.401, -2.292, 21.552], [-8.135, -4.706, 21.552], [-8.868, -7.12, 21.552], [-4.1, 0.812, 21.552], [-3.734, -5.74, 21.552], [-4.467, -8.154, 21.552], [-10.702, -5.395, 21.552], [-5.934, 2.536, 21.552]]}, "run_times": ["search of a film's placings with PET-MAD (132 atoms): 79 s on 16 vCPUs (AMD EPYC).", "r²SCAN+rVV10 relaxation of a slab, 5 runs (60 to 132 atoms): 34 to 258 s each on 16 vCPUs (AMD EPYC, Intel Xeon).", "r²SCAN+rVV10 levels of a slab (132 atoms): 307 s on 16 vCPUs (AMD EPYC)."]}